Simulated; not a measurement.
{"formula": "GdZrF7", "space_group": "P2_1", "property": "core-level shift in X-ray photoemission", "of": {"line": "F 1s", "reference": "LiF, in space group 225"}, "method": {"name": "r²SCAN without spin–orbit coupling, with a core electron taken out of one atom in a supercell of 36 atoms, and the valence electrons relaxed (ΔSCF). Our own script subtracts the reference crystal's result", "program": "VASP 6.6.1, with our DFT code and pydefect 0.10.1 for a charged supercell's images", "known_error": "We have set no line of F against a measurement. Counted from the valence band's top, O's line in four ionic oxides came out 1.1 to 1.4 eV too high in our tests, and any such error in the reference's line makes this shift too low, unless this crystal shares it."}, "notes": ["The spins were started in the crystal's antiferromagnetic order. The reference, LiF, is calculated with no moments allowed, so any shift includes what the moments themselves do.", "Counted from the valence band's top, as the known error's measurements of such crystals are too, a shift tells as much of that top as of the atom's charge. Counted from the Fermi level, as most spectra are, the line would lie higher by up to that top's real distance from the conduction band. The top is r²SCAN's, whose error differs between kinds of state, so a small shift between two crystals with unlike tops may be the functional's.", "The f states of Gd are treated as ordinary bands, without spin–orbit coupling or a correction for their correlation. If they lie at the valence band's top, the energy, which is counted from there, is less sure than usual.", "The reference is counted from its valence band's top, so the shift is higher than it would be from its Fermi level, by up to its gap. The reference's hole is corrected for its periodic images, and that is subtracted with it.", "The sites of F are numbered as the structure lists them, and a value without a site is the mean over its atoms.", "A positive shift is a higher binding energy than the reference's. The initial-state part is from the level's depth in the ground state, and the screening part is positive where the hole is screened less well than in the reference. Satellites, vibrations and surfaces are left out.", "The level's depth is from the crystal's own cell, and the screening part from two runs of the supercell with the same settings, with the hole and without. There the hole's atom is a species of its own, and the others may have softer PAW files.", "The reference was calculated at its measured structure.", "The remaining notes are on the crystal's structure and ground state.", "The gap of a halide in r²SCAN is typically 25 to 35% too narrow, by our tests.", "r²SCAN can choose the wrong magnetic order, or give one to a crystal that really has none."], "caution": "The crystal's structure or ground state is in some doubt; see the notes after the results.", "values": {"binding_energy_shift_eV": -0.14, "initial_state_part_eV": 0.68, "screening_part_eV": -0.82, "binding_energy_shift_by_site_eV": {"F1": 0.03, "F2": -0.87, "F3": 0.03, "F4": -0.12, "F5": -0.22, "F6": 0.05, "F7": 0.11}, "initial_state_part_by_site_eV": {"F1": 0.85, "F2": -0.03, "F3": 0.84, "F4": 0.71, "F5": 0.66, "F6": 0.83, "F7": 0.9}, "screening_part_by_site_eV": {"F1": -0.82, "F2": -0.84, "F3": -0.81, "F4": -0.83, "F5": -0.88, "F6": -0.78, "F7": -0.79}, "counted_from": "the valence band's top", "reference_counted_from": "the valence band's top"}, "structure": {"cell": {"a": 6.127, "b": 5.801, "c": 8.302, "beta": 102.86}, "sites": [["Gd", "2a", 0.1539, 0, 0.1871], ["Zr", "2a", 0.314, 0.9913, 0.7251], ["F", "2a", 0.068, 0.2259, 0.7101], ["F", "2a", 0.0479, 0.3044, 0.0223], ["F", "2a", 0.1008, 0.722, 0.709], ["F", "2a", 0.2647, 0.9982, 0.4779], ["F", "2a", 0.3594, 0.9871, 0.9725], ["F", "2a", 0.4456, 0.2516, 0.2666], ["F", "2a", 0.4375, 0.7272, 0.2545]], "relaxed_in": "r²SCAN", "starting_structure": "a calculated one from the Materials Project"}, "ground_state": {"method": "r²SCAN", "program": "our DFT code", "energy_above_hull_meV_per_atom": 23, "magnetic_order": "antiferromagnetic", "kind_of_order_is_decided_in_this_method": false}, "notes_on_the_results": {"notes": ["Only the shift is given, since we have no measured line of the reference to set a scale.", "The hole leaves the supercell charged. The screening part includes a correction of +1.03 eV for its periodic images, with the electrons' permittivity of 2.4 that our DFT code gives in PBEsol.", "The remaining notes are on the crystal's structure and ground state.", "Another structure of this formula, one built by analogy in space group P2_1/c, lies 5 meV per atom below the crystal.", "The magnetic order is undecided, since the lowest states are too close to rank with confidence.", "The gap depends on the order: in r²SCAN and on the same k-points, another state, with a net moment of 7.0 μB per formula unit, has a gap that is 0.10 eV narrower."]}, "run_times": {"this_property": ["Our DFT code, PBEsol DFPT permittivity and Born charges with their ground state (18 atoms, 36 k-points, further k-points of its own for the field's response, spin-polarised): 67 s on 16 vCPUs (Intel Xeon).", "pydefect, image-charge correction, 2 runs: 2 s each on 4 vCPUs (AMD EPYC).", "Our DFT code, r²SCAN DFPT permittivity and Born charges with their ground state (2 atoms, 8×8×8 k-mesh, further k-points of its own for the field's response): 19 s on 4 vCPUs (Intel Xeon).", "Its runs, timed or not, include those on its reference."]}}